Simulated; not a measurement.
{"material": "amorphous Y₀.₈Zr₀.₂O₁.₆ on 4H-SiC", "family": "amorphous insulators on GaN and silicon carbide", "design": {"channel": "4H-SiC", "host": "Y", "guest": "Zr", "share": 0.2, "nitrogen": 0}, "what": "one periodic stack of partly crystallised Y₀.₈Zr₀.₂O₁.₆ and 4H-SiC(0001), with two interfaces", "formula": "Y28Zr7C120H24O68Si120", "method": "Quenched from the melt with the learned potential PET-MAD, and partly relaxed in r²SCAN with the channel's inner planes held. The barriers use this stack's line-up, HSE06 edges for the channel, and dielectric-dependent PBE0 edges for the vibrating glass. The channel is two mirrored halves, whose backs are capped with hydrogen and face each other across a gap.", "check_against_measurements": {"summary": "Barriers for holes were compared with 18 photoemission values from three groups, mostly of simple oxides on GaN. A change of insulator within one group's values was 0.63 eV off, against 1.03 eV for predicting no change, but among the metal oxides alone it was hardly better than predicting no change. Barriers for electrons failed the same check (1.6 eV off, no better than no change), and oxynitrides, the interface's own dipole and the other properties are unchecked.", "properties": {"barrier for holes": {"bar": "missed, with an error in a change of 0.63 eV, where 0.5 was allowed and predicting no change gives 1.03", "least_change_taken_as_resolved": "0.65 eV"}}, "failed": {"barrier for electrons": "an error in a change of 1.63 eV, against a bar of 0.50 and 1.60 for predicting no change"}}, "known_limit": "Against 12 measured cases on GaN and SiC, ten of this method's conduction edges were within about 0.8 eV, as often high as low. MgO's was about 3 eV too low, and that of an oxide of Al and Ti 1.5 eV too high. So a change in the barrier for electrons between insulators was no better than predicting none.", "caveats": ["By our own rule, a cell is partly crystallised if its cations' strongest Bragg peak is over half a perfect crystal's. Glassy ones have 0.15 to 0.4 of it, and some lie between.", "The hybrid's gaps of these glasses can miss those of real films by about 2 eV either way. Silica's is 9.9 eV against a measured 8.9 (Afanas'ev and Stesmans, 2000), and MgO's barriers on GaN are 2.3 eV for holes and 0.1 for electrons, against a measured 1.2 and 2.8 (Supardan and colleagues, 2019)."], "caution": "Some of these results are doubtful; see the notes after them.", "quench_ps": 14.1, "partly_crystallised": true, "strongest_bragg_peak_of_the_cations": 0.552, "barriers_ev": {"electrons": -0.563, "holes": 3.032}, "r2scan_gap_at_one_k_point_ev": 1.804, "largest_force_left_ev_angstrom": 0.065, "structure_from_learned_potential": {"lattice_angstrom": [[9.228, 5.328, 0.0], [-9.228, 5.328, 0.0], [0.0, 0.0, 45.085]], "sites_fractional": [["Si", 0.0001, 0.5017, 0.6086], ["Si", 0.1678, 0.8391, 0.6083], ["Si", 0.9926, 0.9965, 0.6084], ["Si", 0.1729, 0.3355, 0.6091], ["Si", 0.3327, 0.6711, 0.6083], ["Si", 0.3334, 0.1713, 0.609], ["Si", 0.5056, 0.5124, 0.6072], ["Si", 0.6674, 0.8414, 0.6086], ["Si", 0.5023, 0.0047, 0.608], ["Si", 0.6592, 0.333, 0.6074], ["Si", 0.8354, 0.6659, 0.6078], ["Si", 0.8377, 0.1752, 0.6083], ["C", 0.1656, 0.6704, 0.5946], ["C", 0.3353, 0.005, 0.5945], ["C", 0.1641, 0.1651, 0.595], ["C", 0.3347, 0.5053, 0.5942], ["C", 0.4991, 0.8362, 0.5942], ["C", 0.4967, 0.3383, 0.5938], ["C", 0.6728, 0.6757, 0.5938], ["C", 0.8329, 0.0054, 0.5939], ["C", 0.6671, 0.1699, 0.594], ["C", 0.8318, 0.498, 0.5941], ["C", 0.0004, 0.8342, 0.594], ["C", 0.0063, 0.3388, 0.5945], ["Si", 0.1662, 0.6671, 0.5524], ["Si", 0.3337, 0.001, 0.5523], ["Si", 0.166, 0.1663, 0.5526], ["Si", 0.3332, 0.5008, 0.5523], ["Si", 0.4998, 0.8336, 0.5522], ["Si", 0.499, 0.3339, 0.5521], ["Si", 0.668, 0.6686, 0.5521], ["Si", 0.8333, 0.0009, 0.5522], ["Si", 0.6667, 0.167, 0.5522], ["Si", 0.8331, 0.4994, 0.5522], ["Si", 0.0, 0.8334, 0.5522], ["Si", 0.0014, 0.3343, 0.5525], ["C", 0.1667, 0.5, 0.5381], ["C", 0.3333, 0.8333, 0.5381], ["C", 0.1667, 1.0, 0.5381], ["C", 0.3333, 0.3333, 0.5381], ["C", 0.5, 0.6667, 0.5381], ["C", 0.5, 0.1667, 0.5381], ["C", 0.6667, 0.5, 0.5381], ["C", 0.8333, 0.8333, 0.5381], ["C", 0.6667, 1.0, 0.5381], ["C", 0.8333, 0.3333, 0.5381], ["C", 0.0, 0.6667, 0.5381], ["C", 0.0, 0.1667, 0.5381], ["Si", 0.1667, 0.5, 0.4961], ["Si", 0.3333, 0.8333, 0.4961], ["Si", 0.1667, 1.0, 0.4961], ["Si", 0.3333, 0.3333, 0.4961], ["Si", 0.5, 0.6667, 0.4961], ["Si", 0.5, 0.1667, 0.4961], ["Si", 0.6667, 0.5, 0.4961], ["Si", 0.8333, 0.8333, 0.4961], ["Si", 0.6667, 1.0, 0.4961], ["Si", 0.8333, 0.3333, 0.4961], ["Si", 0.0, 0.6667, 0.4961], ["Si", 0.0, 0.1667, 0.4961], ["C", 0.1667, 0.6667, 0.4822], ["C", 0.3333, 0.0, 0.4822], ["C", 0.1667, 0.1667, 0.4822], ["C", 0.3333, 0.5, 0.4822], ["C", 0.5, 0.8333, 0.4822], ["C", 0.5, 0.3333, 0.4822], ["C", 0.6667, 0.6667, 0.4822], ["C", 0.8333, 0.0, 0.4822], ["C", 0.6667, 0.1667, 0.4822], ["C", 0.8333, 0.5, 0.4822], ["C", 0.0, 0.8333, 0.4822], ["C", 0.0, 0.3333, 0.4822], ["Si", 0.1667, 0.6667, 0.4403], ["Si", 0.3333, 0.0, 0.4403], ["Si", 0.1667, 0.1667, 0.4403], ["Si", 0.3333, 0.5, 0.4403], ["Si", 0.5, 0.8333, 0.4403], ["Si", 0.5, 0.3333, 0.4403], ["Si", 0.6667, 0.6667, 0.4403], ["Si", 0.8333, 0.0, 0.4403], ["Si", 0.6667, 0.1667, 0.4403], ["Si", 0.8333, 0.5, 0.4403], ["Si", 0.0, 0.8333, 0.4403], ["Si", 0.0, 0.3333, 0.4403], ["C", 1.0, 0.5, 0.4265], ["C", 0.1667, 0.8333, 0.4265], ["C", 0.0, 0.0, 0.4265], ["C", 0.1667, 0.3333, 0.4265], ["C", 0.3333, 0.6667, 0.4265], ["C", 0.3333, 0.1667, 0.4265], ["C", 0.5, 0.5, 0.4265], ["C", 0.6667, 0.8333, 0.4265], ["C", 0.5, 1.0, 0.4265], ["C", 0.6667, 0.3333, 0.4265], ["C", 0.8333, 0.6667, 0.4265], ["C", 0.8333, 0.1667, 0.4265], ["Si", 1.0, 0.5, 0.3844], ["Si", 0.1667, 0.8333, 0.3844], ["Si", 0.0, 0.0, 0.3844], ["Si", 0.1667, 0.3333, 0.3844], ["Si", 0.3333, 0.6667, 0.3844], ["Si", 0.3333, 0.1667, 0.3844], ["Si", 0.5, 0.5, 0.3844], ["Si", 0.6667, 0.8333, 0.3844], ["Si", 0.5, 1.0, 0.3844], ["Si", 0.6667, 0.3333, 0.3844], ["Si", 0.8333, 0.6667, 0.3844], ["Si", 0.8333, 0.1667, 0.3844], ["C", 0.1667, 0.6667, 0.3705], ["C", 0.3333, 0.0, 0.3705], ["C", 0.1667, 0.1667, 0.3705], ["C", 0.3333, 0.5, 0.3705], ["C", 0.5, 0.8333, 0.3705], ["C", 0.5, 0.3333, 0.3705], ["C", 0.6667, 0.6667, 0.3705], ["C", 0.8333, 0.0, 0.3705], ["C", 0.6667, 0.1667, 0.3705], ["C", 0.8333, 0.5, 0.3705], ["C", 0.0, 0.8333, 0.3705], ["C", 0.0, 0.3333, 0.3705], ["H", 0.1667, 0.6667, 0.3467], ["H", 0.3333, 0.0, 0.3467], ["H", 0.1667, 0.1667, 0.3467], ["H", 0.3333, 0.5, 0.3467], ["H", 0.5, 0.8333, 0.3467], ["H", 0.5, 0.3333, 0.3467], ["H", 0.6667, 0.6667, 0.3467], ["H", 0.8333, 0.0, 0.3467], ["H", 0.6667, 0.1667, 0.3467], ["H", 0.8333, 0.5, 0.3467], ["H", 0.0, 0.8333, 0.3467], ["H", 0.0, 0.3333, 0.3467], ["Si", 0.995, 0.4906, 0.9988], ["Si", 0.1637, 0.8321, 0.9987], ["Si", 0.9966, 0.9969, 0.0002], ["Si", 0.1613, 0.3276, 0.9998], ["Si", 0.3348, 0.6633, 0.9982], ["Si", 0.3287, 0.1632, 0.0002], ["Si", 0.5, 0.4947, 0.0], ["Si", 0.6676, 0.823, 0.9993], ["Si", 0.4987, 0.9991, 0.9998], ["Si", 0.6668, 0.3298, 0.0016], ["Si", 0.8364, 0.6627, 0.001], ["Si", 0.8243, 0.1562, 0.0007], ["C", 0.1649, 0.663, 0.0118], ["C", 0.3309, 0.997, 0.0133], ["C", 0.1645, 0.1639, 0.014], ["C", 0.3317, 0.4962, 0.013], ["C", 0.5008, 0.8309, 0.0123], ["C", 0.4972, 0.3281, 0.0141], ["C", 0.6662, 0.6598, 0.0144], ["C", 0.8293, 0.9931, 0.0141], ["C", 0.6629, 0.162, 0.015], ["C", 0.8337, 0.4952, 0.0145], ["C", 0.0006, 0.8324, 0.0142], ["C", 0.9945, 0.3259, 0.0137], ["Si", 0.1662, 0.6661, 0.0548], ["Si", 0.3328, 0.9994, 0.0556], ["Si", 0.1664, 0.1664, 0.0558], ["Si", 0.333, 0.4996, 0.0553], ["Si", 0.5002, 0.833, 0.0551], ["Si", 0.4993, 0.3325, 0.056], ["Si", 0.6665, 0.6657, 0.0559], ["Si", 0.8325, 0.9986, 0.0558], ["Si", 0.666, 0.1657, 0.0563], ["Si", 0.8338, 0.4992, 0.056], ["Si", 0.0004, 0.8334, 0.0558], ["Si", 0.999, 0.3322, 0.0556], ["C", 0.1667, 0.5, 0.0697], ["C", 0.3333, 0.8333, 0.0697], ["C", 0.1667, 1.0, 0.0697], ["C", 0.3333, 0.3333, 0.0697], ["C", 0.5, 0.6667, 0.0697], ["C", 0.5, 0.1667, 0.0697], ["C", 0.6667, 0.5, 0.0697], ["C", 0.8333, 0.8333, 0.0697], ["C", 0.6667, 1.0, 0.0697], ["C", 0.8333, 0.3333, 0.0697], ["C", 0.0, 0.6667, 0.0697], ["C", 0.0, 0.1667, 0.0697], ["Si", 0.1667, 0.5, 0.1117], ["Si", 0.3333, 0.8333, 0.1117], ["Si", 0.1667, 1.0, 0.1117], ["Si", 0.3333, 0.3333, 0.1117], ["Si", 0.5, 0.6667, 0.1117], ["Si", 0.5, 0.1667, 0.1117], ["Si", 0.6667, 0.5, 0.1117], ["Si", 0.8333, 0.8333, 0.1117], ["Si", 0.6667, 1.0, 0.1117], ["Si", 0.8333, 0.3333, 0.1117], ["Si", 0.0, 0.6667, 0.1117], ["Si", 0.0, 0.1667, 0.1117], ["C", 0.1667, 0.6667, 0.1257], ["C", 0.3333, 0.0, 0.1257], ["C", 0.1667, 0.1667, 0.1257], ["C", 0.3333, 0.5, 0.1257], ["C", 0.5, 0.8333, 0.1257], ["C", 0.5, 0.3333, 0.1257], ["C", 0.6667, 0.6667, 0.1257], ["C", 0.8333, 0.0, 0.1257], ["C", 0.6667, 0.1667, 0.1257], ["C", 0.8333, 0.5, 0.1257], ["C", 0.0, 0.8333, 0.1257], ["C", 0.0, 0.3333, 0.1257], ["Si", 0.1667, 0.6667, 0.1676], ["Si", 0.3333, 0.0, 0.1676], ["Si", 0.1667, 0.1667, 0.1676], ["Si", 0.3333, 0.5, 0.1676], ["Si", 0.5, 0.8333, 0.1676], ["Si", 0.5, 0.3333, 0.1676], ["Si", 0.6667, 0.6667, 0.1676], ["Si", 0.8333, 0.0, 0.1676], ["Si", 0.6667, 0.1667, 0.1676], ["Si", 0.8333, 0.5, 0.1676], ["Si", 0.0, 0.8333, 0.1676], ["Si", 0.0, 0.3333, 0.1676], ["C", 1.0, 0.5, 0.1814], ["C", 0.1667, 0.8333, 0.1814], ["C", 0.0, 0.0, 0.1814], ["C", 0.1667, 0.3333, 0.1814], ["C", 0.3333, 0.6667, 0.1814], ["C", 0.3333, 0.1667, 0.1814], ["C", 0.5, 0.5, 0.1814], ["C", 0.6667, 0.8333, 0.1814], ["C", 0.5, 1.0, 0.1814], ["C", 0.6667, 0.3333, 0.1814], ["C", 0.8333, 0.6667, 0.1814], ["C", 0.8333, 0.1667, 0.1814], ["Si", 1.0, 0.5, 0.2234], ["Si", 0.1667, 0.8333, 0.2234], ["Si", 0.0, 0.0, 0.2234], ["Si", 0.1667, 0.3333, 0.2234], ["Si", 0.3333, 0.6667, 0.2234], ["Si", 0.3333, 0.1667, 0.2234], ["Si", 0.5, 0.5, 0.2234], ["Si", 0.6667, 0.8333, 0.2234], ["Si", 0.5, 1.0, 0.2234], ["Si", 0.6667, 0.3333, 0.2234], ["Si", 0.8333, 0.6667, 0.2234], ["Si", 0.8333, 0.1667, 0.2234], ["C", 0.1667, 0.6667, 0.2374], ["C", 0.3333, 0.0, 0.2374], ["C", 0.1667, 0.1667, 0.2374], ["C", 0.3333, 0.5, 0.2374], ["C", 0.5, 0.8333, 0.2374], ["C", 0.5, 0.3333, 0.2374], ["C", 0.6667, 0.6667, 0.2374], ["C", 0.8333, 0.0, 0.2374], ["C", 0.6667, 0.1667, 0.2374], ["C", 0.8333, 0.5, 0.2374], ["C", 0.0, 0.8333, 0.2374], ["C", 0.0, 0.3333, 0.2374], ["H", 0.1667, 0.6667, 0.2611], ["H", 0.3333, 0.0, 0.2611], ["H", 0.1667, 0.1667, 0.2611], ["H", 0.3333, 0.5, 0.2611], ["H", 0.5, 0.8333, 0.2611], ["H", 0.5, 0.3333, 0.2611], ["H", 0.6667, 0.6667, 0.2611], ["H", 0.8333, 0.0, 0.2611], ["H", 0.6667, 0.1667, 0.2611], ["H", 0.8333, 0.5, 0.2611], ["H", 0.0, 0.8333, 0.2611], ["H", 0.0, 0.3333, 0.2611], ["O", 0.2207, 0.1946, 0.9055], ["Y", 0.4307, 0.3821, 0.675], ["O", 0.8273, 0.9908, 0.8146], ["O", 0.4887, 0.0687, 0.9024], ["O", 0.1963, 0.3412, 0.6453], ["O", 0.8352, 0.0529, 0.9096], ["Y", 0.2305, 0.3534, 0.7389], ["Y", 0.6791, 0.5497, 0.7451], ["O", 0.503, 0.0006, 0.6449], ["O", 0.8711, 0.3341, 0.8929], ["O", 0.4095, 0.1235, 0.788], ["O", 0.3354, 0.539, 0.7696], ["O", 0.666, 0.5318, 0.6968], ["O", 0.552, 0.8395, 0.8856], ["O", 0.3453, 0.8961, 0.8284], ["O", 0.2726, 0.7702, 0.7647], ["O", 0.6269, 0.3134, 0.8276], ["Y", 0.637, 0.944, 0.935], ["O", 0.5108, 0.5828, 0.9048], ["Y", 0.3529, 0.1142, 0.7398], ["O", 0.1522, 0.3211, 0.9635], ["Y", 0.1853, 0.9635, 0.8071], ["O", 0.9143, 0.7723, 0.9069], ["O", 0.9722, 0.97, 0.6444], ["O", 0.8846, 0.536, 0.7532], ["O", 0.2097, 0.6818, 0.7018], ["O", 0.6693, 0.8048, 0.963], ["Y", 0.934, 0.9686, 0.7389], ["O", 0.4598, 0.353, 0.7527], ["O", 0.5034, 0.4873, 0.9636], ["O", 0.8392, 0.6536, 0.644], ["Zr", 0.7428, 0.7699, 0.8057], ["Y", 0.0678, 0.4789, 0.8669], ["O", 0.3267, 0.1608, 0.9625], ["O", 0.5352, 0.7119, 0.8183], ["Zr", 0.9424, 0.7614, 0.8636], ["O", 0.3606, 0.5123, 0.7033], ["Y", 0.7737, 0.772, 0.6733], ["O", 0.843, 0.191, 0.6439], ["O", 0.8479, 0.6597, 0.9656], ["O", 0.9458, 0.7694, 0.8143], ["Y", 0.9882, 0.2241, 0.8052], ["Y", 0.3247, 0.4146, 0.9306], ["O", 0.6727, 0.5473, 0.796], ["Y", 0.455, 0.3482, 0.8039], ["Y", 0.1628, 0.4839, 0.6739], ["O", 0.5912, 0.367, 0.9113], ["Y", 0.6689, 0.2844, 0.8753], ["O", 0.0718, 0.3997, 0.7173], ["O", 0.9681, 0.8255, 0.706], ["O", 0.7454, 0.7549, 0.8562], ["O", 0.181, 0.8561, 0.6451], ["Y", 0.6964, 0.6014, 0.9321], ["O", 0.3391, 0.6632, 0.9615], ["O", 0.6637, 0.322, 0.9654], ["Y", 0.147, 0.0162, 0.6742], ["O", 0.5008, 0.8833, 0.7016], ["Zr", 0.3417, 0.8512, 0.6725], ["O", 0.0079, 0.191, 0.7587], ["O", 0.8009, 0.1378, 0.9647], ["Zr", 0.4932, 0.6293, 0.8633], ["Zr", 0.3931, 0.8821, 0.8717], ["O", 0.7487, 0.7792, 0.7602], ["O", 0.669, 0.8567, 0.6447], ["O", 0.7392, 0.2604, 0.7041], ["O", 0.2806, 0.9558, 0.7036], ["O", 0.6364, 0.3266, 0.6435], ["O", 0.3305, 0.1757, 0.6457], ["Y", 0.3859, 0.7009, 0.7311], ["O", 0.9932, 0.477, 0.9622], ["O", 0.503, 0.0147, 0.9628], ["O", 0.3863, 0.4044, 0.8512], ["O", 0.2024, 0.7791, 0.8934], ["O", 0.9981, 0.0028, 0.9643], ["Y", 0.8513, 0.4933, 0.8069], ["O", 0.3141, 0.6482, 0.8564], ["Y", 0.7998, 0.4508, 0.672], ["Zr", 0.1963, 0.2041, 0.8609], ["O", 0.2427, 0.1924, 0.7091], ["O", 0.5199, 0.5381, 0.6428], ["O", 0.8146, 0.9694, 0.702], ["O", 0.3217, 0.6792, 0.6451], ["O", 0.1641, 0.469, 0.9103], ["Y", 0.7769, 0.9966, 0.8647], ["O", 0.8003, 0.258, 0.789], ["O", 0.1645, 0.8398, 0.9617], ["O", 0.2038, 0.1846, 0.8138], ["O", 0.0288, 0.2334, 0.856], ["Y", 0.1645, 0.6559, 0.9369], ["O", 0.067, 0.4745, 0.8155], ["O", 0.9984, 0.5007, 0.6455], ["O", 0.6289, 0.075, 0.8529], ["Y", 0.7001, 0.0546, 0.6772], ["Y", 0.5842, 0.105, 0.8083], ["Y", 0.0972, 0.7543, 0.7335], ["O", 0.9072, 0.5592, 0.8558], ["Y", 0.9585, 0.2735, 0.9315], ["O", 0.1137, 0.9765, 0.8582], ["Zr", 0.5024, 0.1934, 0.9391], ["Y", 0.8795, 0.3193, 0.7411], ["O", 0.1347, 0.9584, 0.759], ["Y", 0.099, 0.9659, 0.9302], ["Y", 0.2968, 0.6579, 0.8043]]}, "structure_after_r2scan": {"lattice_angstrom": [[9.228, 5.328, 0.0], [-9.228, 5.328, 0.0], [0.0, 0.0, 45.085]], "sites_fractional": [["Si", 0.0004, 0.5012, 0.6083], ["Si", 0.1685, 0.8381, 0.608], ["Si", 0.9932, 0.996, 0.6082], ["Si", 0.1729, 0.3343, 0.6087], ["Si", 0.3327, 0.6698, 0.6079], ["Si", 0.3336, 0.1702, 0.6087], ["Si", 0.5054, 0.5115, 0.607], ["Si", 0.6678, 0.8406, 0.6084], ["Si", 0.5026, 0.0036, 0.6078], ["Si", 0.6596, 0.3324, 0.6075], ["Si", 0.8358, 0.6654, 0.6076], ["Si", 0.8382, 0.1745, 0.6082], ["C", 0.1659, 0.6697, 0.5945], ["C", 0.3359, 0.0043, 0.5945], ["C", 0.1643, 0.1642, 0.5949], ["C", 0.3348, 0.5043, 0.594], ["C", 0.4994, 0.8352, 0.5942], ["C", 0.4973, 0.3377, 0.5939], ["C", 0.6729, 0.6748, 0.5938], ["C", 0.8334, 0.0049, 0.5939], ["C", 0.6674, 0.1694, 0.5942], ["C", 0.8318, 0.4974, 0.5942], ["C", 0.0009, 0.8337, 0.594], ["C", 0.0064, 0.338, 0.5945], ["Si", 0.1662, 0.667, 0.5523], ["Si", 0.3338, 0.0009, 0.5523], ["Si", 0.1659, 0.166, 0.5525], ["Si", 0.3332, 0.5007, 0.5522], ["Si", 0.4999, 0.8334, 0.5522], ["Si", 0.4991, 0.3338, 0.5521], ["Si", 0.6681, 0.6686, 0.5521], ["Si", 0.8334, 0.0008, 0.5522], ["Si", 0.6667, 0.1669, 0.5522], ["Si", 0.833, 0.4992, 0.5521], ["Si", 0.0002, 0.8333, 0.5521], ["Si", 0.0014, 0.3341, 0.5524], ["C", 0.1667, 0.5, 0.5381], ["C", 0.3333, 0.8333, 0.5381], ["C", 0.1667, 1.0, 0.5381], ["C", 0.3333, 0.3333, 0.5381], ["C", 0.5, 0.6667, 0.5381], ["C", 0.5, 0.1667, 0.5381], ["C", 0.6667, 0.5, 0.5381], ["C", 0.8333, 0.8333, 0.5381], ["C", 0.6667, 1.0, 0.5381], ["C", 0.8333, 0.3333, 0.5381], ["C", 0.0, 0.6667, 0.5381], ["C", 0.0, 0.1667, 0.5381], ["Si", 0.1667, 0.5, 0.4961], ["Si", 0.3333, 0.8333, 0.4961], ["Si", 0.1667, 1.0, 0.4961], ["Si", 0.3333, 0.3333, 0.4961], ["Si", 0.5, 0.6667, 0.4961], ["Si", 0.5, 0.1667, 0.4961], ["Si", 0.6667, 0.5, 0.4961], ["Si", 0.8333, 0.8333, 0.4961], ["Si", 0.6667, 1.0, 0.4961], ["Si", 0.8333, 0.3333, 0.4961], ["Si", 0.0, 0.6667, 0.4961], ["Si", 0.0, 0.1667, 0.4961], ["C", 0.1667, 0.6667, 0.4822], ["C", 0.3333, 0.0, 0.4822], ["C", 0.1667, 0.1667, 0.4822], ["C", 0.3333, 0.5, 0.4822], ["C", 0.5, 0.8333, 0.4822], ["C", 0.5, 0.3333, 0.4822], ["C", 0.6667, 0.6667, 0.4822], ["C", 0.8333, 0.0, 0.4822], ["C", 0.6667, 0.1667, 0.4822], ["C", 0.8333, 0.5, 0.4822], ["C", 0.0, 0.8333, 0.4822], ["C", 0.0, 0.3333, 0.4822], ["Si", 0.1667, 0.6667, 0.4403], ["Si", 0.3333, 0.0, 0.4403], ["Si", 0.1667, 0.1667, 0.4403], ["Si", 0.3333, 0.5, 0.4403], ["Si", 0.5, 0.8333, 0.4403], ["Si", 0.5, 0.3333, 0.4403], ["Si", 0.6667, 0.6667, 0.4403], ["Si", 0.8333, 0.0, 0.4403], ["Si", 0.6667, 0.1667, 0.4403], ["Si", 0.8333, 0.5, 0.4403], ["Si", 0.0, 0.8333, 0.4403], ["Si", 0.0, 0.3333, 0.4403], ["C", 1.0, 0.5, 0.4265], ["C", 0.1667, 0.8333, 0.4265], ["C", 0.0, 0.0, 0.4265], ["C", 0.1667, 0.3333, 0.4265], ["C", 0.3333, 0.6667, 0.4265], ["C", 0.3333, 0.1667, 0.4265], ["C", 0.5, 0.5, 0.4265], ["C", 0.6667, 0.8333, 0.4265], ["C", 0.5, 1.0, 0.4265], ["C", 0.6667, 0.3333, 0.4265], ["C", 0.8333, 0.6667, 0.4265], ["C", 0.8333, 0.1667, 0.4265], ["Si", 1.0, 0.5, 0.3844], ["Si", 0.1667, 0.8333, 0.3844], ["Si", 0.0, 0.0, 0.3844], ["Si", 0.1667, 0.3333, 0.3844], ["Si", 0.3333, 0.6667, 0.3844], ["Si", 0.3333, 0.1667, 0.3844], ["Si", 0.5, 0.5, 0.3844], ["Si", 0.6667, 0.8333, 0.3844], ["Si", 0.5, 1.0, 0.3844], ["Si", 0.6667, 0.3333, 0.3844], ["Si", 0.8333, 0.6667, 0.3844], ["Si", 0.8333, 0.1667, 0.3844], ["C", 0.1667, 0.6667, 0.3705], ["C", 0.3333, 0.0, 0.3705], ["C", 0.1667, 0.1667, 0.3705], ["C", 0.3333, 0.5, 0.3705], ["C", 0.5, 0.8333, 0.3705], ["C", 0.5, 0.3333, 0.3705], ["C", 0.6667, 0.6667, 0.3705], ["C", 0.8333, 0.0, 0.3705], ["C", 0.6667, 0.1667, 0.3705], ["C", 0.8333, 0.5, 0.3705], ["C", 0.0, 0.8333, 0.3705], ["C", 0.0, 0.3333, 0.3705], ["H", 0.1667, 0.6667, 0.3467], ["H", 0.3333, 0.0, 0.3467], ["H", 0.1667, 0.1667, 0.3467], ["H", 0.3333, 0.5, 0.3467], ["H", 0.5, 0.8333, 0.3467], ["H", 0.5, 0.3333, 0.3467], ["H", 0.6667, 0.6667, 0.3467], ["H", 0.8333, 0.0, 0.3467], ["H", 0.6667, 0.1667, 0.3467], ["H", 0.8333, 0.5, 0.3467], ["H", 0.0, 0.8333, 0.3467], ["H", 0.0, 0.3333, 0.3467], ["Si", 0.9951, 0.4913, 0.9989], ["Si", 0.1639, 0.8339, 0.9986], ["Si", 0.9965, 0.9984, 0.0005], ["Si", 0.163, 0.3288, 0.9999], ["Si", 0.335, 0.6639, 0.9982], ["Si", 0.3298, 0.1641, 0.0002], ["Si", 0.501, 0.4963, 0.0001], ["Si", 0.6678, 0.8248, 0.9995], ["Si", 0.4997, 0.9998, 0.9997], ["Si", 0.6665, 0.3303, 0.0013], ["Si", 0.8367, 0.6641, 0.0008], ["Si", 0.8254, 0.158, 0.0005], ["C", 0.1651, 0.6642, 0.0115], ["C", 0.3318, 0.9977, 0.0131], ["C", 0.1654, 0.1647, 0.014], ["C", 0.3326, 0.4974, 0.013], ["C", 0.5006, 0.8315, 0.0123], ["C", 0.4978, 0.3292, 0.014], ["C", 0.6669, 0.6613, 0.0143], ["C", 0.8295, 0.9947, 0.0142], ["C", 0.6637, 0.1633, 0.0148], ["C", 0.8335, 0.496, 0.0142], ["C", 0.0007, 0.8334, 0.0141], ["C", 0.9957, 0.3269, 0.0135], ["Si", 0.1662, 0.6663, 0.0548], ["Si", 0.3329, 0.9995, 0.0555], ["Si", 0.1667, 0.1665, 0.0558], ["Si", 0.3332, 0.4997, 0.0553], ["Si", 0.5002, 0.8331, 0.0552], ["Si", 0.4993, 0.3325, 0.0559], ["Si", 0.6667, 0.6658, 0.0559], ["Si", 0.8324, 0.9988, 0.0559], ["Si", 0.6661, 0.1659, 0.0562], ["Si", 0.8336, 0.4991, 0.0559], ["Si", 0.0004, 0.8335, 0.0558], ["Si", 0.9989, 0.3321, 0.0556], ["C", 0.1667, 0.5, 0.0697], ["C", 0.3333, 0.8333, 0.0697], ["C", 0.1667, 1.0, 0.0697], ["C", 0.3333, 0.3333, 0.0697], ["C", 0.5, 0.6667, 0.0697], ["C", 0.5, 0.1667, 0.0697], ["C", 0.6667, 0.5, 0.0697], ["C", 0.8333, 0.8333, 0.0697], ["C", 0.6667, 1.0, 0.0697], ["C", 0.8333, 0.3333, 0.0697], ["C", 0.0, 0.6667, 0.0697], ["C", 0.0, 0.1667, 0.0697], ["Si", 0.1667, 0.5, 0.1117], ["Si", 0.3333, 0.8333, 0.1117], ["Si", 0.1667, 1.0, 0.1117], ["Si", 0.3333, 0.3333, 0.1117], ["Si", 0.5, 0.6667, 0.1117], ["Si", 0.5, 0.1667, 0.1117], ["Si", 0.6667, 0.5, 0.1117], ["Si", 0.8333, 0.8333, 0.1117], ["Si", 0.6667, 1.0, 0.1117], ["Si", 0.8333, 0.3333, 0.1117], ["Si", 0.0, 0.6667, 0.1117], ["Si", 0.0, 0.1667, 0.1117], ["C", 0.1667, 0.6667, 0.1257], ["C", 0.3333, 0.0, 0.1257], ["C", 0.1667, 0.1667, 0.1257], ["C", 0.3333, 0.5, 0.1257], ["C", 0.5, 0.8333, 0.1257], ["C", 0.5, 0.3333, 0.1257], ["C", 0.6667, 0.6667, 0.1257], ["C", 0.8333, 0.0, 0.1257], ["C", 0.6667, 0.1667, 0.1257], ["C", 0.8333, 0.5, 0.1257], ["C", 0.0, 0.8333, 0.1257], ["C", 0.0, 0.3333, 0.1257], ["Si", 0.1667, 0.6667, 0.1676], ["Si", 0.3333, 0.0, 0.1676], ["Si", 0.1667, 0.1667, 0.1676], ["Si", 0.3333, 0.5, 0.1676], ["Si", 0.5, 0.8333, 0.1676], ["Si", 0.5, 0.3333, 0.1676], ["Si", 0.6667, 0.6667, 0.1676], ["Si", 0.8333, 0.0, 0.1676], ["Si", 0.6667, 0.1667, 0.1676], ["Si", 0.8333, 0.5, 0.1676], ["Si", 0.0, 0.8333, 0.1676], ["Si", 0.0, 0.3333, 0.1676], ["C", 1.0, 0.5, 0.1814], ["C", 0.1667, 0.8333, 0.1814], ["C", 0.0, 0.0, 0.1814], ["C", 0.1667, 0.3333, 0.1814], ["C", 0.3333, 0.6667, 0.1814], ["C", 0.3333, 0.1667, 0.1814], ["C", 0.5, 0.5, 0.1814], ["C", 0.6667, 0.8333, 0.1814], ["C", 0.5, 1.0, 0.1814], ["C", 0.6667, 0.3333, 0.1814], ["C", 0.8333, 0.6667, 0.1814], ["C", 0.8333, 0.1667, 0.1814], ["Si", 1.0, 0.5, 0.2234], ["Si", 0.1667, 0.8333, 0.2234], ["Si", 0.0, 0.0, 0.2234], ["Si", 0.1667, 0.3333, 0.2234], ["Si", 0.3333, 0.6667, 0.2234], ["Si", 0.3333, 0.1667, 0.2234], ["Si", 0.5, 0.5, 0.2234], ["Si", 0.6667, 0.8333, 0.2234], ["Si", 0.5, 1.0, 0.2234], ["Si", 0.6667, 0.3333, 0.2234], ["Si", 0.8333, 0.6667, 0.2234], ["Si", 0.8333, 0.1667, 0.2234], ["C", 0.1667, 0.6667, 0.2374], ["C", 0.3333, 0.0, 0.2374], ["C", 0.1667, 0.1667, 0.2374], ["C", 0.3333, 0.5, 0.2374], ["C", 0.5, 0.8333, 0.2374], ["C", 0.5, 0.3333, 0.2374], ["C", 0.6667, 0.6667, 0.2374], ["C", 0.8333, 0.0, 0.2374], ["C", 0.6667, 0.1667, 0.2374], ["C", 0.8333, 0.5, 0.2374], ["C", 0.0, 0.8333, 0.2374], ["C", 0.0, 0.3333, 0.2374], ["H", 0.1667, 0.6667, 0.2611], ["H", 0.3333, 0.0, 0.2611], ["H", 0.1667, 0.1667, 0.2611], ["H", 0.3333, 0.5, 0.2611], ["H", 0.5, 0.8333, 0.2611], ["H", 0.5, 0.3333, 0.2611], ["H", 0.6667, 0.6667, 0.2611], ["H", 0.8333, 0.0, 0.2611], ["H", 0.6667, 0.1667, 0.2611], ["H", 0.8333, 0.5, 0.2611], ["H", 0.0, 0.8333, 0.2611], ["H", 0.0, 0.3333, 0.2611], ["O", 0.2192, 0.2006, 0.9056], ["Y", 0.4338, 0.3802, 0.6741], ["O", 0.8393, 0.9938, 0.8141], ["O", 0.4817, 0.0606, 0.902], ["O", 0.1969, 0.3393, 0.645], ["O", 0.8465, 0.0557, 0.9095], ["Y", 0.2297, 0.3499, 0.7382], ["Y", 0.6841, 0.5514, 0.7446], ["O", 0.5032, 0.9986, 0.6449], ["O", 0.8819, 0.3473, 0.895], ["O", 0.4123, 0.1264, 0.7877], ["O", 0.332, 0.5313, 0.77], ["O", 0.6681, 0.533, 0.6967], ["O", 0.5587, 0.8467, 0.8844], ["O", 0.3543, 0.9121, 0.83], ["O", 0.28, 0.7699, 0.7644], ["O", 0.6255, 0.3173, 0.8275], ["Y", 0.6452, 0.9491, 0.9349], ["O", 0.5189, 0.589, 0.9043], ["Y", 0.3545, 0.1134, 0.7395], ["O", 0.1571, 0.3243, 0.9635], ["Y", 0.1882, 0.9701, 0.8074], ["O", 0.9141, 0.7731, 0.9065], ["O", 0.9741, 0.97, 0.6443], ["O", 0.889, 0.5375, 0.7529], ["O", 0.2101, 0.6785, 0.7017], ["O", 0.6693, 0.8091, 0.9632], ["Y", 0.9389, 0.9704, 0.7384], ["O", 0.4632, 0.3545, 0.7522], ["O", 0.5061, 0.4908, 0.9636], ["O", 0.8392, 0.653, 0.6439], ["Zr", 0.7492, 0.7728, 0.8053], ["Y", 0.0758, 0.4927, 0.8681], ["O", 0.3284, 0.1621, 0.9623], ["O", 0.5425, 0.7187, 0.8172], ["Zr", 0.9459, 0.7619, 0.8637], ["O", 0.3597, 0.5079, 0.7031], ["Y", 0.7754, 0.7725, 0.673], ["O", 0.8439, 0.1904, 0.6439], ["O", 0.8499, 0.6632, 0.9654], ["O", 0.9526, 0.7677, 0.8143], ["Y", 0.9918, 0.2286, 0.8054], ["Y", 0.3299, 0.4238, 0.9308], ["O", 0.6766, 0.55, 0.7955], ["Y", 0.4567, 0.3527, 0.8032], ["Y", 0.1612, 0.4796, 0.673], ["O", 0.5887, 0.3631, 0.9107], ["Y", 0.6851, 0.3011, 0.8749], ["O", 0.0708, 0.3964, 0.7167], ["O", 0.9711, 0.8241, 0.706], ["O", 0.7503, 0.757, 0.8555], ["O", 0.1827, 0.8538, 0.645], ["Y", 0.6975, 0.5947, 0.9322], ["O", 0.3377, 0.6621, 0.9614], ["O", 0.661, 0.3234, 0.9649], ["Y", 0.1489, 0.0133, 0.6735], ["O", 0.5034, 0.8765, 0.7009], ["Zr", 0.3434, 0.8471, 0.6719], ["O", 0.009, 0.1921, 0.7588], ["O", 0.8041, 0.1412, 0.9643], ["Zr", 0.5028, 0.6372, 0.863], ["Zr", 0.3895, 0.879, 0.8724], ["O", 0.7543, 0.7816, 0.7599], ["O", 0.6705, 0.8556, 0.6447], ["O", 0.7383, 0.2593, 0.7044], ["O", 0.2853, 0.9547, 0.7036], ["O", 0.6383, 0.3278, 0.6438], ["O", 0.331, 0.1738, 0.6456], ["Y", 0.3865, 0.6966, 0.7304], ["O", 0.9943, 0.4776, 0.9623], ["O", 0.5051, 0.0144, 0.9625], ["O", 0.3886, 0.4124, 0.8505], ["O", 0.1901, 0.7598, 0.891], ["O", 0.9958, 0.0068, 0.9647], ["Y", 0.8543, 0.4967, 0.8066], ["O", 0.3216, 0.6535, 0.8558], ["Y", 0.8029, 0.4531, 0.6718], ["Zr", 0.2006, 0.2113, 0.8611], ["O", 0.2385, 0.186, 0.7094], ["O", 0.5194, 0.5366, 0.6426], ["O", 0.8194, 0.9722, 0.7018], ["O", 0.3213, 0.6757, 0.6449], ["O", 0.1704, 0.4754, 0.9106], ["Y", 0.7882, 0.0035, 0.8645], ["O", 0.8029, 0.2612, 0.7891], ["O", 0.164, 0.8431, 0.9613], ["O", 0.2081, 0.1894, 0.8136], ["O", 0.0332, 0.2397, 0.8559], ["Y", 0.1622, 0.6566, 0.9377], ["O", 0.0695, 0.4818, 0.8161], ["O", 0.9991, 0.5005, 0.6453], ["O", 0.658, 0.0977, 0.8528], ["Y", 0.7019, 0.0545, 0.6768], ["Y", 0.5875, 0.1112, 0.8095], ["Y", 0.1016, 0.7552, 0.7334], ["O", 0.8957, 0.552, 0.8562], ["Y", 0.9674, 0.2766, 0.9321], ["O", 0.1121, 0.9809, 0.8582], ["Zr", 0.501, 0.1894, 0.9389], ["Y", 0.8805, 0.3182, 0.7409], ["O", 0.1376, 0.9581, 0.7591], ["Y", 0.0938, 0.9696, 0.9307], ["Y", 0.301, 0.6559, 0.8038]]}, "definitions": "The barrier for holes is the channel's valence edge less the insulator's, and that for electrons is the insulator's conduction edge less the channel's. By our own rule, the glass's valence edge passes over one filled level for every 20 anions, which in oxides usually puts it 0.2 to 0.7 eV under the highest, and with nitrogen can put it further. Its conduction edge passes over up to as many empty levels that are spread over fewer than ten atoms.", "notes_on_the_results": {"caveats": ["Half or more of this design's stacks partly crystallised, so its mean barriers aren't those of a wholly amorphous insulator."]}, "run_times": ["r²SCAN and HSE06 on the channel's crystal (8 atoms): 8 s on 16 vCPUs (Intel Xeon).", "melt, quench and vibrations of the glass with PET-MAD, 6 runs (104 atoms): 812 to 2,100 s each on 4 vCPUs (AMD EPYC, Intel Xeon).", "r²SCAN relaxation of the glass in the DFT code, 6 runs (104 atoms): 89 to 534 s each on 16 vCPUs (AMD EPYC).", "levels of the glass in the DFT code, once with HSE06 and twice with dielectric-dependent PBE0, 6 runs (104 atoms): 220 to 393 s each on 16 vCPUs (AMD EPYC).", "melt and quench of the insulator on the channel with PET-MAD, 10 runs (271 atoms): 787 to 5,941 s each on 16 vCPUs (AMD EPYC, Intel Xeon).", "r²SCAN relaxation of the stack in the DFT code, 10 runs (367 atoms): 215 to 687 s each on 16 vCPUs (AMD EPYC, Intel Xeon)."]}